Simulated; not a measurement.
{"formula": "Cu3PSe2S2", "space_group": "Pmn2_1", "property": "Seebeck coefficient against doping and temperature", "of": {"carriers": "electrons"}, "method": {"name": "Boltzmann equation at a constant relaxation time, on r²SCAN's bands with spin–orbit coupling", "program": "The DFT code and BoltzTraP2 26.3.1", "known_error": "In our tests on 18 doped crystals with gaps under 1 eV in r²SCAN, it missed 76 measured coefficients by 24 μV/K in the median, and nine in ten by under 100."}, "notes": ["BoltzTraP2 interpolated the bands from 189 k-points that symmetry leaves distinct, and misses further points near the edges by about 2 meV.", "Each mass is that of one parabolic band with as many electrons and the same conductivity or Seebeck coefficient. Those are of the electrons alone, and count the undoped crystal's own among them.", "The values without an axis are for grains of all orientations side by side.", "While one sign of carrier conducts, the coefficient depends on how the relaxation time changes with energy, and not on its length. The second set of values has scattering in proportion to the density of states, which in doped crystals missed measurements by more, nearly always falling short, and sometimes had the wrong sign.", "The highest power factor is sought among the dopings of 10¹⁷ to 10²¹ per cm³ that give the coefficient the carriers' own sign, and leave the Fermi level within 0.5 eV of the gap.", "Doping only moves the Fermi level in the static crystal's bands, which is crude at 10²¹ per cm³. Phonon drag and polarons are left out, and whether the crystal can be so doped or so heated isn't calculated.", "The remaining notes are on the crystal's structure and ground state.", "r²SCAN puts Cu's and Ag's filled d levels too high, so such a compound's gap is typically 0.6 to 1.1 eV too narrow, and can close."], "caution": "Some of these results are doubtful; see the notes after them.", "structure": {"cell": {"a": 7.371, "b": 6.509, "c": 6.238}, "sites": [["Cu", "2a", 0, 0.1721, 0], ["Cu", "4b", 0.2476, 0.3406, 0.4621], ["P", "2a", 0, 0.8188, 0.492], ["Se", "2a", 0, 0.1435, 0.6127], ["Se", "2a", 0, 0.8241, 0.1311], ["S", "4b", 0.2348, 0.6623, 0.6016]], "relaxed_in": "r²SCAN", "starting_structure": "a calculated one from the Materials Project"}, "values": {"net_doping_per_cm3": [1e+18, 1e+19, 1e+20, 1e+21], "seebeck_coefficient_microvolt_per_K": {"300 K": [-402, -250, -168, -62], "600 K": [-633, -440, -264, -111], "900 K": [-278, -491, -319, -141]}, "seebeck_coefficient_with_scattering_by_density_of_states_microvolt_per_K": {"300 K": [-259, -84, 35, -23], "600 K": [-435, -240, -68, -23], "900 K": [-369, -330, -149, -36]}, "seebeck_coefficient_by_axis_microvolt_per_K": {"a": {"300 K": [-424, -273, -184, -71], "600 K": [-654, -461, -282, -122], "900 K": [-258, -504, -333, -149]}, "b": {"300 K": [-357, -196, -106, -54], "600 K": [-566, -373, -207, -92], "900 K": [-276, -448, -278, -122]}, "c": {"300 K": [-414, -265, -180, -50], "600 K": [-635, -442, -262, -96], "900 K": [-317, -487, -311, -129]}}, "conductivity_over_relaxation_time_1e18_per_ohm_m_s": {"300 K": [0.081, 0.69, 4.5, 28], "600 K": [0.039, 0.38, 3.4, 25], "900 K": [0.077, 0.29, 2.7, 22]}, "conductivity_over_relaxation_time_by_axis_1e18_per_ohm_m_s": {"a": {"300 K": [0.1, 0.9, 6.6, 48], "600 K": [0.059, 0.58, 5.4, 44], "900 K": [0.13, 0.48, 4.5, 39]}, "b": {"300 K": [0.069, 0.54, 2.4, 8.1], "600 K": [0.02, 0.19, 1.5, 7.5], "900 K": [0.029, 0.11, 0.99, 6.5]}, "c": {"300 K": [0.071, 0.62, 4.4, 28], "600 K": [0.037, 0.36, 3.3, 24], "900 K": [0.069, 0.27, 2.5, 20]}}, "undoped_seebeck_coefficient_microvolt_per_K": {"600 K": -195, "900 K": -95}, "undoped_seebeck_coefficient_with_scattering_by_density_of_states_microvolt_per_K": {"600 K": -562, "900 K": -313}, "undoped_seebeck_coefficient_by_axis_microvolt_per_K": {"a": {"600 K": -87, "900 K": -67}, "b": {"600 K": -394, "900 K": -106}, "c": {"600 K": -311, "900 K": -146}}, "undoped_conductivity_over_relaxation_time_1e18_per_ohm_m_s": {"600 K": 0.0024, "900 K": 0.069}, "undoped_conductivity_over_relaxation_time_by_axis_1e18_per_ohm_m_s": {"a": {"600 K": 0.0042, "900 K": 0.12}, "b": {"600 K": 0.001, "900 K": 0.025}, "c": {"600 K": 0.0021, "900 K": 0.061}}, "undoped_carriers_of_each_sign_per_cm3": {"600 K": 3.9e+16, "900 K": 1.4e+18}, "fermi_level_above_the_conduction_band_bottom_eV": {"300 K": [-0.04, 0.03, 0.1, 0.23], "600 K": [-0.2, -0.08, 0.04, 0.21], "900 K": [-0.35, -0.22, -0.04, 0.18]}, "conductivity_mass_in_electron_masses": {"300 K": [0.35, 0.41, 0.63, 1.0], "600 K": [0.73, 0.74, 0.83, 1.1], "900 K": [1.0, 1.0, 1.0, 1.3]}, "seebeck_mass_in_electron_masses": {"300 K": [0.49, 0.68, 1.6, 2.1], "600 K": [1.5, 1.5, 1.8, 2.0], "900 K": [1.8, 1.8, 1.8, 1.9]}, "highest_power_factor_over_relaxation_time_1e10_W_per_m_K2_s": {"300 K": 16, "600 K": 34, "900 K": 45}, "doping_at_that_power_factor_per_cm3": {"300 K": 3e+20, "600 K": 5e+20, "900 K": 6e+20}, "seebeck_coefficient_at_that_power_factor_microvolt_per_K": {"300 K": -120, "600 K": -155, "900 K": -175}, "gap_of_these_bands_eV": 0.8}, "ground_state": {"method": "r²SCAN", "program": "dft", "energy_above_hull_meV_per_atom": 19, "magnetic_order": "none"}, "notes_on_the_results": {"notes": ["The undoped crystal's own electrons and holes change the coefficient by 10 μV/K or more up to 10¹⁹ per cm³ at 900 K, and the second set's often at heavier doping and lower temperature too. Those values hang on the gap, and on giving electrons and holes the same relaxation time. r²SCAN usually makes a gap too narrow. HSE06 gives these bands a gap of 1.56 eV.", "The bands have a gap of 0.80 eV, against a gap of 0.81 eV without spin–orbit coupling.", "Within 0.3 eV of their bottom, the conduction bands have minima at Γ (one valley), at a point near k = (0, 0, 0.38) (2 valleys, 0.09 eV higher), at a point near k = (0, 0.38, 0.35) (2 valleys, 0.13 eV higher), at the zone-boundary point k = (0, 0, 0.5) (one valley, in one spin–orbit branch, 0.14 eV higher) and further off at other points. Here k is in the reciprocal axes of the conventional cell. Valleys with a barrier of under 15 meV between them count as one. Where the coupling parts the spins, a valley that is named for a point may lie beside it.", "The undoped values hang on the gap, and the coefficient above all on the assumption that electrons and holes have the same relaxation time. At 600 K they hold only for a perfect crystal, since a real one's defects can outnumber so few carriers. At 300 K the gap is too wide for the sums to give them."]}, "run_times": {"this_property": ["r²SCAN+SOC single point with band energies, 4 runs (16 atoms, 72 k-points): from 28 s (bands at 4 k-points) to 1.7 min (bands at 105 k-points) on 16 vCPUs (AMD EPYC), summing to 4.4 min.", "BoltzTraP2, band interpolation and Boltzmann transport (16 atoms, 24 bands, 189 irreducible k-points): 12 s on 4 vCPUs (AMD EPYC).", "BoltzTraP2, band interpolation and search for valleys (16 atoms, 24 bands, 189 irreducible k-points): 8 s on 4 vCPUs (AMD EPYC).", "Together these used 71 vCPU-minutes."]}}